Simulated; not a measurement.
{"formula": "K3GdF6", "space_group": "P2_1/c", "property": "magnetic order and moments", "units": {"net spin moment": "μB per formula unit", "spin moment of Gd": "μB"}, "notes": ["An atom's calculated moment is the spin within a sphere whose radius is about 0.4 of its shortest bond. That isn't what is measured: in an ionic crystal it leaves out part of the ion's spin, a tenth in one test. So no difference from a measured moment is worked out.", "A ground state's magnetic order is among collinear orders.", "A ground state's net spin moment is of the spins alone.", "A ground state's spin moment of Gd is of the spin within an atomic sphere.", "A hybrid's magnetic order is among a few collinear orders from r²SCAN's search.", "The starting structure is a calculated one from the Materials Project, with 20 atoms in the primitive cell.", "Each ground state has the lowest of a few collinear magnetic orders, which needn't be the real crystal's.", "A method without structure_from relaxed the crystal itself. Its time sums all of its runs on this crystal, with any search of magnetic orders. A method with structure_from starts from that ground state, whose runs its time leaves out, and so does one with relaxed_again_from, which then relaxes the crystal by its own method. Runs on elements and free atoms, which many crystals share, are mostly left out too. Machines differ, so like runs' times can differ severalfold. K-points are counted before symmetry."], "calculated": {"the local density approximation": [{"method": "LDA", "program": "our DFT code", "qualified_as": {"magnetic order": "undecided"}, "values": {"magnetic order": "ferromagnetic", "net spin moment": 7.0, "spin moment of Gd": 6.75}, "vCPU_hours": 1.1, "longest_run": "Our DFT code, LDA single point (40 atoms, 12 k-points, spin-polarised, light settings): 70 s on 4 vCPUs (Intel Xeon)"}], "GGAs": [{"method": "AM05", "program": "VASP 6.6.1", "qualified_as": {"magnetic order": "undecided"}, "values": {"magnetic order": "ferromagnetic", "net spin moment": 7.0, "spin moment of Gd": 6.77}}, {"method": "BLYP", "program": "our DFT code", "qualified_as": {"magnetic order": "undecided"}, "values": {"magnetic order": "ferromagnetic", "net spin moment": 7.0, "spin moment of Gd": 6.79}, "vCPU_hours": 1.2, "longest_run": "Our DFT code, BLYP single point (40 atoms, 12 k-points, spin-polarised, light settings): 72 s on 4 vCPUs (Intel Xeon)"}, {"method": "PBE", "program": "our DFT code", "qualified_as": {"magnetic order": "undecided"}, "values": {"magnetic order": "ferromagnetic", "net spin moment": 7.0, "spin moment of Gd": 6.78}, "vCPU_hours": 0.86, "longest_run": "Our DFT code, PBE single point (40 atoms, 12 k-points, spin-polarised, light settings): 66 s on 4 vCPUs (Intel Xeon)"}, {"method": "PBEsol", "program": "our DFT code", "qualified_as": {"magnetic order": "undecided"}, "values": {"magnetic order": "ferromagnetic", "net spin moment": 7.0, "spin moment of Gd": 6.77}, "vCPU_hours": 1.2, "longest_run": "Our DFT code, PBEsol single point (40 atoms, 12 k-points, spin-polarised, light settings): 69 s on 4 vCPUs (Intel Xeon)"}, {"method": "revPBE", "program": "our DFT code", "qualified_as": {"magnetic order": "undecided"}, "values": {"magnetic order": "ferromagnetic", "net spin moment": 7.0, "spin moment of Gd": 6.79}, "vCPU_hours": 1.3, "longest_run": "Our DFT code, revPBE single point (40 atoms, 9 k-points, spin-polarised, light settings): 60 s on 4 vCPUs (Intel Xeon)"}, {"method": "RPBE", "program": "our DFT code", "qualified_as": {"magnetic order": "undecided"}, "values": {"magnetic order": "ferromagnetic", "net spin moment": 7.0, "spin moment of Gd": 6.8}, "vCPU_hours": 0.92, "longest_run": "Our DFT code, RPBE single point (40 atoms, 8 k-points, spin-polarised, light settings): 68 s on 4 vCPUs (Intel Xeon)"}], "GGAs with dispersion forces": [{"method": "BEEF-vdW", "program": "VASP 6.6.1", "qualified_as": {"magnetic order": "undecided"}, "values": {"magnetic order": "ferromagnetic", "net spin moment": 7.0, "spin moment of Gd": 6.82}}, {"method": "optB86b-vdW", "program": "VASP 6.6.1", "qualified_as": {"magnetic order": "undecided"}, "values": {"magnetic order": "ferromagnetic", "net spin moment": 7.0, "spin moment of Gd": 6.78}}, {"method": "optB88-vdW", "program": "VASP 6.6.1", "qualified_as": {"magnetic order": "undecided"}, "values": {"magnetic order": "ferromagnetic", "net spin moment": 7.0, "spin moment of Gd": 6.79}}, {"method": "PBE+D3", "program": "our DFT code", "qualified_as": {"magnetic order": "undecided"}, "values": {"magnetic order": "ferromagnetic", "net spin moment": 7.0, "spin moment of Gd": 6.78}, "vCPU_hours": 0.95, "longest_run": "Our DFT code, PBE+D3 single point (40 atoms, 12 k-points, spin-polarised, light settings): 70 s on 4 vCPUs (Intel Xeon)"}, {"method": "rev-vdW-DF2", "program": "VASP 6.6.1", "qualified_as": {"magnetic order": "undecided"}, "values": {"magnetic order": "ferromagnetic", "net spin moment": 7.0, "spin moment of Gd": 6.78}}, {"method": "revPBE+D3", "program": "our DFT code", "qualified_as": {"magnetic order": "undecided"}, "values": {"magnetic order": "ferromagnetic", "net spin moment": 7.0, "spin moment of Gd": 6.79}, "vCPU_hours": 0.97, "longest_run": "Our DFT code, revPBE+D3 single point (40 atoms, 12 k-points, spin-polarised, light settings): 62 s on 4 vCPUs (Intel Xeon)"}, {"method": "rVV10", "program": "VASP 6.6.1", "qualified_as": {"magnetic order": "undecided"}, "values": {"magnetic order": "ferromagnetic", "net spin moment": 7.0, "spin moment of Gd": 6.78}}, {"method": "vdW-DF-cx", "program": "VASP 6.6.1", "qualified_as": {"magnetic order": "undecided"}, "values": {"magnetic order": "ferromagnetic", "net spin moment": 7.0, "spin moment of Gd": 6.78}}, {"method": "vdW-DF2", "program": "VASP 6.6.1", "qualified_as": {"magnetic order": "undecided"}, "values": {"magnetic order": "ferromagnetic", "net spin moment": 7.0, "spin moment of Gd": 6.8}}, {"method": "vdW-DF3-opt2", "program": "VASP 6.6.1", "qualified_as": {"magnetic order": "undecided"}, "values": {"magnetic order": "ferromagnetic", "net spin moment": 7.0, "spin moment of Gd": 6.78}}], "meta-GGAs": [{"method": "LAK", "program": "VASP 6.6.1", "qualified_as": {"magnetic order": "undecided"}, "caution": "Some of these results are doubtful; see the notes after them.", "values": {"magnetic order": "ferromagnetic", "net spin moment": 7.0, "spin moment of Gd": 6.89}, "notes_on_the_results": {"notes": ["The rougher runs and the final ones disagree by far more than their k-points explain, so they probably reached different fillings of the orbitals. So the differences from parallel spins in the list aren't couplings of the spins and aren't counted as such, and the order is in doubt."]}}, {"method": "r²SCAN", "program": "our DFT code", "qualified_as": {"magnetic order": "undecided"}, "values": {"magnetic order": "ferromagnetic", "net spin moment": 7.0, "spin moment of Gd": 6.83}, "vCPU_hours": 1.2, "longest_run": "Our DFT code, r²SCAN single point (20 atoms, 24 k-points, spin-polarised): 55 s on 4 vCPUs (Intel Xeon)"}, {"method": "r²SCAN+D3", "program": "our DFT code", "qualified_as": {"magnetic order": "undecided"}, "values": {"magnetic order": "ferromagnetic", "net spin moment": 7.0, "spin moment of Gd": 6.83}, "vCPU_hours": 1.2, "longest_run": "Our DFT code, r²SCAN+D3 single point (20 atoms, 24 k-points, spin-polarised): 61 s on 4 vCPUs (Intel Xeon)"}, {"method": "r²SCAN+D4", "program": "our DFT code", "qualified_as": {"magnetic order": "undecided"}, "values": {"magnetic order": "ferromagnetic", "net spin moment": 7.0, "spin moment of Gd": 6.83}, "vCPU_hours": 1.5, "longest_run": "Our DFT code, r²SCAN+D4 single point (40 atoms, 60 k-points, spin-polarised): 75 s on 16 vCPUs (Intel Xeon)"}, {"method": "r²SCAN+rVV10", "program": "our DFT code", "qualified_as": {"magnetic order": "undecided"}, "values": {"magnetic order": "ferromagnetic", "net spin moment": 7.0, "spin moment of Gd": 6.83}, "vCPU_hours": 1.5, "longest_run": "Our DFT code, r²SCAN+rVV10 single point (20 atoms, 120 k-points, spin-polarised): 46 s on 16 vCPUs (Intel Xeon)"}], "hybrid functionals": [{"method": "B3LYP", "program": "our DFT code", "qualified_as": {"magnetic order": "undecided"}, "values": {"magnetic order": "ferromagnetic", "net spin moment": 7.0, "spin moment of Gd": 6.84}, "vCPU_hours": 8.0, "longest_run": "Our DFT code, B3LYP single point (40 atoms, 9 k-points, spin-polarised): 7.1 min on 32 vCPUs (AMD EPYC)"}, {"method": "HSE06", "program": "our DFT code", "qualified_as": {"magnetic order": "undecided"}, "values": {"magnetic order": "ferromagnetic", "net spin moment": 7.0, "spin moment of Gd": 6.84}, "vCPU_hours": 5.4, "longest_run": "Our DFT code, HSE06 single point (20 atoms, 18 k-points, spin-polarised): 3.1 min on 16 vCPUs (AMD EPYC)"}, {"method": "HSE06+D3", "program": "our DFT code", "qualified_as": {"magnetic order": "undecided"}, "values": {"magnetic order": "ferromagnetic", "net spin moment": 7.0, "spin moment of Gd": 6.84}, "vCPU_hours": 7.4, "longest_run": "Our DFT code, HSE06+D3 single point (20 atoms, 18 k-points, spin-polarised): 4.8 min on 16 vCPUs (Intel Xeon)"}, {"method": "HSEsol", "program": "our DFT code", "qualified_as": {"magnetic order": "undecided"}, "values": {"magnetic order": "ferromagnetic", "net spin moment": 7.0, "spin moment of Gd": 6.83}, "vCPU_hours": 15, "longest_run": "Our DFT code, HSEsol relaxation (40 atoms, 9 k-points, spin-polarised, 4 steps): 10 min on 32 vCPUs (AMD EPYC)"}, {"method": "PBE0", "program": "our DFT code", "qualified_as": {"magnetic order": "undecided"}, "values": {"magnetic order": "ferromagnetic", "net spin moment": 7.0, "spin moment of Gd": 6.84}, "vCPU_hours": 7.3, "longest_run": "Our DFT code, PBE0 single point (20 atoms, 18 k-points, spin-polarised): 6.3 min on 16 vCPUs (Intel Xeon)"}, {"method": "r²SCAN0", "program": "our DFT code", "qualified_as": {"magnetic order": "undecided"}, "values": {"magnetic order": "ferromagnetic", "net spin moment": 7.0, "spin moment of Gd": 6.87}, "vCPU_hours": 6.4, "longest_run": "Our DFT code, r²SCAN0 single point (40 atoms, 9 k-points, spin-polarised): 3.7 min on 32 vCPUs (AMD EPYC)"}, {"method": "r²SCANh", "program": "our DFT code", "qualified_as": {"magnetic order": "undecided"}, "values": {"magnetic order": "ferromagnetic", "net spin moment": 7.0, "spin moment of Gd": 6.85}, "vCPU_hours": 5.5, "longest_run": "Our DFT code, r²SCANh single point (40 atoms, 9 k-points, spin-polarised): 2.5 min on 32 vCPUs (AMD EPYC)"}]}, "without_a_value": [{"methods": ["SCAN in VASP"], "why": "Our set-up doesn't run it."}, {"methods": ["revTPSS in VASP"], "why": "Our set-up doesn't run it."}, {"methods": ["MS2 in VASP"], "why": "Our set-up doesn't run it."}, {"methods": ["r²SCAN-L in VASP"], "why": "Our set-up doesn't run it."}, {"methods": ["OFR2 in VASP"], "why": "Our set-up doesn't run it."}]}